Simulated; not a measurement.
{"title": "Co-reactant's ligand exchange, on β-Si₃N₄(0001) with 6.0 NH₂ and 6.0 NH per nm²: first MoF₆ binds at N–H and loses F as HF; and in this step NH₃ replaces the grafted group's F with NH₂, releasing HF", "sort": "co-reactant's ligand exchange", "process": "Steps of this sort occur in a co-reactant's half-cycle of atomic layer deposition. These molecules and this surface are one of many combinations that were calculated for comparison, and need not be a working process.", "equation": "N–MoF₅* + NH₃ → N–MoF₄(NH₂)* + HF", "notation": "A star marks what is bound to the surface. The atoms before a grafted atom count the surface's hydrogens that its ligands have taken, and it may be bonded to more.", "surface": "β-Si₃N₄(0001) with 6.0 NH₂ and 6.0 NH per nm², carrying the product of N–H* + MoF₆ → N–MoF₅* + HF. Its Mo atom is bonded to one N of the face's own. Beyond those equations, a proton has moved between the face's own groups, making an NH₂ bonded to two Si", "molecules": ["MoF₆, molybdenum hexafluoride", "NH₃, ammonia", "HF, hydrogen fluoride"], "series": [{"series": "on several surfaces: first MoF₆ binds at X–H and loses F as HF; and in this step NH₃ replaces the grafted group's F with NH₂, releasing HF", "what_changes": "the surface", "here": "β-Si₃N₄(0001) with 6.0 NH₂ and 6.0 NH per nm²"}, {"series": "on β-Si₃N₄(0001) with 6.0 NH₂ and 6.0 NH per nm²: first MF₆ binds at N–H and loses F as HF; and in this step NH₃ replaces the grafted group's F with NH₂, releasing HF", "what_changes": "the central atom M", "here": "Mo"}, {"series": "on β-Si₃N₄(0001) with 6.0 NH₂ and 6.0 NH per nm²: first MoF₆ binds at N–H and loses F as HF; and in this step HY replaces the grafted group's F with Y, releasing HF", "what_changes": "the molecule HY", "here": "NH₃"}, {"series": "on β-Si₃N₄(0001) with 6.0 NH₂ and 6.0 NH per nm²: first MoF₆ binds at N–H and loses F as HF; and in this step NH₃ replaces the grafted group's F with NH₂, releasing HF, with or without a helper, whose own adsorption counts in energies from the gas", "what_changes": "the helping molecule", "here": "none"}], "method": {"slab": "The slab was cut from the bulk crystal, with five atomic planes. Its lowest layers are held at the bulk's places, and their cut bonds are capped with H. Its top was annealed with the learned potential PET-MAD-S 1.6, and r²SCAN+rVV10 then chose among several forms. The cell has r²SCAN+rVV10's own lattice constants. The crystal's own narrow channels run straight through the slab, to its held back. For this record DFT relaxed all but the 60 held atoms of the slab's 164 (MoSi₄₅N₆₉H₄₄F₅), in a periodic cell of 13.16 by 13.16 Å at 120° (1.50 nm²) that is 25 Å high.", "dft": "Plane-wave PAW DFT in our DFT code, with a cutoff of 570 eV (around which the plane waves fade out), the Γ point alone, Gaussian smearing of 0.01 eV and a dipole correction. Each gas is one molecule in a box, at the same cutoff. Structures were converged on r²SCAN+rVV10's own forces, to 0.03 eV/Å unless a doubt says otherwise, by our optimiser, in which a learned potential only chooses the next point. Each energy is then a single point with a search for lower electronic states, magnetic ones included. The values in HSE06-D3(BJ), rev-vdW-DF2, RPBE and ωB97M-V are such single points on r²SCAN+rVV10's structures, and not those methods' own minima or saddles. RPBE has no dispersion term, so can put a state that dispersion binds, as it does a large adsorbed molecule, far too high.", "search": "Paths were searched with the potential PET-MAD (PET-MAD-S 1.6, learned from r²SCAN without spin), with D3(BJ) added. From 16 choices of reacting atoms it relaxed 224 poses with the bonds half made, tried to climb from 33 of them to saddles, and drove the bonds from 20 other starts, and found 12 paths, repeats included. The choices were of these sorts: at the grafted Mo, with the molecule's hydrogen going straight to the F; at the grafted Mo, with the proton brought to an NH bonded to two Si; at the grafted Mo, with the proton brought to an NH₂ bonded to one Si. A second learned potential made 170 further searches for saddles and relaxed 200 poses of the adsorbed gas. 7 of the lowest paths were then tried in DFT. The record gives one that runs downhill from the gas if there is one, and otherwise the lowest, preferring those without side reactions. Each saddle has a negative curvature in DFT, and was followed down on both sides. A lower path, or another reaction altogether, may exist. Any barrier between the gas and the path's start wasn't searched for in DFT.", "zero_point_terms": "They are harmonic, from the vibrations of 11 atoms at and around the reacting bonds, with all the others held. Each is for r²SCAN+rVV10's own states, and needn't suit a method whose value is between others.", "warnings": "The optimiser's points go through the program's interface for dynamics, which can warn of a trajectory's energy whenever the search jumps to an unrelated structure. A real change of electronic state at a given structure shows against its single point, and is then listed as a doubt."}, "known_errors": ["This sort of step missed our check against measurements. Against 4 measured apparent activation energies, of silanes with silica's OH and of water with Al–CH₃, with zero-point terms added, r²SCAN+rVV10 was off by 0.27 eV on average (31% of their mean size), and too low in 2. On the same structures the error was 0.26 eV (30%) in HSE06-D3(BJ), 0.28 eV (33%) in rev-vdW-DF2, 0.48 eV (56%) in RPBE. Of 5 differences over 0.3 eV between those cases, r²SCAN+rVV10 had the right sign in 3, and was off by 0.45 eV (55%) on average. One reference was measured in supercritical CO₂, and one is our slope through two measured rates. No barrier of a metal precursor, or on a nitride, was checked. As a rough test of energies, one molecule's ligand exchanges in r²SCAN+rVV10 released this share of a whole cycle's measured heat, which includes the film's condensation: 72% for Al₂O₃.", "In 97 random steps of this kind, searched with one potential, a second search with twice the tries found a path more than 0.1 eV lower, or one with no barrier, in 16, where barriers averaged 0.9 eV. Three slower ones hadn't ended, and neither search can find a mechanism that wasn't among its routes.", "On our structures, mostly of non-metals, VASP's single points repeated 133 of r²SCAN+rVV10's barriers to 0.008 eV on average (1% of their mean size), and 159 reaction energies to 0.012 eV (1%). A finer k-mesh moved such values by under 0.01 eV on average (under 1%), and by 0.17 eV at most.", "Energies are electronic ones, extrapolated to no smearing, with no zero-point, thermal or entropy terms and no spin–orbit coupling. They hold for this slab and coverage, and the slab's size wasn't varied for this case."], "doubts": ["Some of these results are doubtful; see the notes after them."], "reacting_bonds": {"site_and_mechanism": "at the grafted Mo, with the molecule's hydrogen going straight to the F", "bonds_to_form": ["Mo159–N165"], "bonds_to_break": ["N165–H166", "Mo159–F161"], "pairs_that_the_search_drew_together": ["H166–F161"]}, "outcome": "Two saddles were found on the path. The path's largest rise is from the adsorbed complex to the products apart.", "values": [{"quantity": "barrier", "definition": "The energy of saddle 1 less that of the adsorbed complex. It's the path's largest rise from a minimum to a later saddle. The path itself starts 0.12 eV above the latter, and no barrier between those two was calculated.", "eV": {"r²SCAN+rVV10": 0.7, "HSE06-D3(BJ)": 0.68, "rev-vdW-DF2": 0.66, "RPBE": 0.79, "ωB97M-V": 0.78}, "agreement": "The slab's 4 methods with dispersion span 0.12 eV, or 17% of r²SCAN+rVV10's value.", "zero_point_term_to_add_eV": {"r²SCAN+rVV10": 0.03}}, {"quantity": "saddle's energy from the gas", "definition": "The energy of saddle 1 less that of the reactants apart. It's negative where the saddle lies below the gas's level.", "eV": {"r²SCAN+rVV10": 0.16, "HSE06-D3(BJ)": 0.2, "rev-vdW-DF2": 0.23, "RPBE": 0.83, "ωB97M-V": 0.21}, "agreement": "The slab's 4 methods with dispersion agree on the sign, and span 0.07 eV, or 44% of r²SCAN+rVV10's value. RPBE, without dispersion, has the same sign as r²SCAN+rVV10.", "zero_point_term_to_add_eV": {"r²SCAN+rVV10": 0.11}}, {"quantity": "reverse barrier", "definition": "The energy of saddle 1 less that of the path's end. It's the largest such rise on the way back from the path's end.", "eV": {"r²SCAN+rVV10": 0.15, "HSE06-D3(BJ)": 0.2, "rev-vdW-DF2": 0.16, "RPBE": 0.24, "ωB97M-V": 0.17}, "agreement": "The slab's 4 methods with dispersion span 0.05 eV, or 33% of r²SCAN+rVV10's value.", "zero_point_term_to_add_eV": {"r²SCAN+rVV10": 0.05}}, {"quantity": "largest rise", "definition": "Each method's own largest rise from one state to a later one, between the reactants and the products, among the states that it calculated. In r²SCAN+rVV10 it's from the adsorbed complex to the products apart.", "eV": {"r²SCAN+rVV10": 1.18, "HSE06-D3(BJ)": 0.99, "rev-vdW-DF2": 1.03, "RPBE": 0.83, "ωB97M-V": 1.11}, "agreement": "The slab's 4 methods with dispersion span 0.19 eV, or 16% of r²SCAN+rVV10's value.", "zero_point_term_to_add_eV": {"r²SCAN+rVV10": -0.09}}, {"quantity": "adsorption energy", "definition": "The energy of the adsorbed complex less that of the reactants apart. It's negative where the gas binds, before it reacts. Only places near the reacting sites were searched.", "eV": {"r²SCAN+rVV10": -0.54, "HSE06-D3(BJ)": -0.49, "rev-vdW-DF2": -0.43, "RPBE": 0.04, "ωB97M-V": -0.56}, "agreement": "The slab's 4 methods with dispersion agree on the sign, and span 0.13 eV, or 24% of r²SCAN+rVV10's value. RPBE, without dispersion, has the opposite sign to r²SCAN+rVV10.", "zero_point_term_to_add_eV": {"r²SCAN+rVV10": 0.08}}, {"quantity": "reaction energy", "definition": "The energy of the products apart less that of the reactants apart. It's negative where the step releases energy. The surface after was relaxed from this path's end, and may not be in its lowest form.", "eV": {"r²SCAN+rVV10": 0.64, "HSE06-D3(BJ)": 0.51, "rev-vdW-DF2": 0.6, "RPBE": 0.8, "ωB97M-V": 0.55}, "agreement": "The slab's 4 methods with dispersion agree on the sign, and span 0.13 eV, or 20% of r²SCAN+rVV10's value. RPBE, without dispersion, has the same sign as r²SCAN+rVV10.", "zero_point_term_to_add_eV": {"r²SCAN+rVV10": -0.01}}, {"quantity": "reaction energy to the lowest product found", "definition": "The same equation's energy, to the lowest product of a separate search over sites and conformers, which a learned potential proposed and DFT relaxed. No path to that product was calculated. This case's series take this value. Its route or site, before it relaxed: at the grafted Mo, with the molecule's hydrogen going straight to the F. In it Mo159 is bonded to N134, F161, F164, N165, F160 and F162; N165 is bonded to H168, H167 and Mo159. It's the lower of the two in r²SCAN+rVV10, but in RPBE the product of the plain reaction energy lies lower.", "eV": {"r²SCAN+rVV10": 0.54, "HSE06-D3(BJ)": 0.46, "rev-vdW-DF2": 0.55, "RPBE": 0.88, "ωB97M-V": 0.41}, "agreement": "The slab's 4 methods with dispersion agree on the sign, and span 0.14 eV, or 26% of r²SCAN+rVV10's value. RPBE, without dispersion, has the same sign as r²SCAN+rVV10."}, {"quantity": "reaction energy before anything leaves", "definition": "The energy of the path's end less that of the reactants apart.", "eV": {"r²SCAN+rVV10": 0.01, "HSE06-D3(BJ)": 0.0, "rev-vdW-DF2": 0.07, "RPBE": 0.59, "ωB97M-V": 0.05}, "agreement": "The slab's 4 methods with dispersion span 0.07 eV.", "zero_point_term_to_add_eV": {"r²SCAN+rVV10": 0.07}}, {"quantity": "desorption energy of what leaves", "definition": "The energy of the products apart less that of the path's end. It includes the surface's relaxation afterwards, and no barrier to it was searched for.", "eV": {"r²SCAN+rVV10": 0.63, "HSE06-D3(BJ)": 0.51, "rev-vdW-DF2": 0.53, "RPBE": 0.21, "ωB97M-V": 0.5}, "agreement": "The slab's 4 methods with dispersion agree on the sign, and span 0.13 eV, or 21% of r²SCAN+rVV10's value. RPBE, without dispersion, has the same sign as r²SCAN+rVV10.", "zero_point_term_to_add_eV": {"r²SCAN+rVV10": -0.08}}], "rate_constants": {"about": "log₁₀ of rates in s⁻¹ over one saddle at one site, by harmonic transition-state theory. Each takes its method's energies, and r²SCAN+rVV10's quantum vibrations of the atoms that the zero-point terms cover, with those under 50 cm⁻¹ raised to that. The spread is that of the methods with dispersion. It isn't the whole error, since tunnelling, other paths, anharmonic motion and the other atoms' entropy are left out. None is given where a barrier is too low for the theory, or from a molecule that the method binds by under 3kT. They haven't been checked against measurements, and aren't rates of growth or etching.", "tables": [{"of": "From the gas over saddle 1. It's for a free site and an ideal gas at 1 Torr, and holds while adsorbed molecules mostly desorb again. None is given where they would mostly fill the site. The products lie above this saddle, so the whole step can be far slower.", "rates": [{"celsius": 100, "log10_per_second": {"r²SCAN+rVV10": -2.5, "HSE06-D3(BJ)": -2.9, "rev-vdW-DF2": -3.4, "RPBE": -11.5, "ωB97M-V": -3.2}, "spread_in_decades": 0.9}, {"celsius": 200, "log10_per_second": {"r²SCAN+rVV10": -1.9, "HSE06-D3(BJ)": -2.2, "rev-vdW-DF2": -2.5, "RPBE": -9.0, "ωB97M-V": -2.4}, "spread_in_decades": 0.6}, {"celsius": 300, "log10_per_second": {"r²SCAN+rVV10": -1.4, "HSE06-D3(BJ)": -1.7, "rev-vdW-DF2": -2.0, "RPBE": -7.3, "ωB97M-V": -1.9}, "spread_in_decades": 0.6}, {"celsius": 400, "log10_per_second": {"r²SCAN+rVV10": -1.1, "HSE06-D3(BJ)": -1.3, "rev-vdW-DF2": -1.6, "RPBE": -6.1, "ωB97M-V": -1.5}, "spread_in_decades": 0.5}]}, {"of": "From the adsorbed complex over saddle 1. The molecule can desorb instead, so this doesn't rank gases by how readily they react. The products lie above this saddle, so the whole step can be far slower.", "rates": [{"celsius": 100, "log10_per_second": {"r²SCAN+rVV10": 1.3, "HSE06-D3(BJ)": 1.6, "rev-vdW-DF2": 1.9, "RPBE": null, "ωB97M-V": 0.3}, "spread_in_decades": 1.6}, {"celsius": 200, "log10_per_second": {"r²SCAN+rVV10": 3.2, "HSE06-D3(BJ)": 3.5, "rev-vdW-DF2": 3.7, "RPBE": null, "ωB97M-V": 2.5}, "spread_in_decades": 1.2}, {"celsius": 300, "log10_per_second": {"r²SCAN+rVV10": 4.5, "HSE06-D3(BJ)": 4.7, "rev-vdW-DF2": 4.9, "RPBE": null, "ωB97M-V": 3.9}, "spread_in_decades": 1.0}, {"celsius": 400, "log10_per_second": {"r²SCAN+rVV10": 5.4, "HSE06-D3(BJ)": 5.6, "rev-vdW-DF2": 5.7, "RPBE": null, "ωB97M-V": 4.8}, "spread_in_decades": 0.9}]}, {"of": "Backwards from the path's end over saddle 1. The molecule can desorb instead, so this doesn't rank gases by how readily they react.", "rates": [{"celsius": 100, "log10_per_second": {"r²SCAN+rVV10": 9.3, "HSE06-D3(BJ)": 8.7, "rev-vdW-DF2": 9.2, "RPBE": 8.1, "ωB97M-V": 9.1}, "spread_in_decades": 0.6}, {"celsius": 200, "log10_per_second": {"r²SCAN+rVV10": 9.9, "HSE06-D3(BJ)": 9.4, "rev-vdW-DF2": 9.8, "RPBE": 8.9, "ωB97M-V": 9.7}, "spread_in_decades": 0.5}, {"celsius": 300, "log10_per_second": {"r²SCAN+rVV10": 10.2, "HSE06-D3(BJ)": 9.8, "rev-vdW-DF2": 10.2, "RPBE": null, "ωB97M-V": 10.1}, "spread_in_decades": 0.4}, {"celsius": 400, "log10_per_second": {"r²SCAN+rVV10": 10.5, "HSE06-D3(BJ)": 10.1, "rev-vdW-DF2": 10.4, "RPBE": null, "ωB97M-V": 10.4}, "spread_in_decades": 0.4}]}]}, "notes": ["The first search's path had its top at +0.17 eV from the reactants apart in r²SCAN+rVV10, and a saddle at which none of the step's bonds was clearly changing. So the search was repeated from another seed. That gave a path whose saddles and end reach +0.17 eV, and whose last energy, with any further reactions, is +0.64 eV. It was less sound or not clearly better, so this record gives the first. The first's last energy is +0.64 eV."], "states": {"about": "All of these are r²SCAN+rVV10's, unless a key names another method. An atom's number is its place in the cell, and a bonded neighbour is any atom within about 1.3 times the sum of the covalent radii, which at a saddle can be a mere contact. Energies count from the surface before the step, with any arriving gas far away. An imaginary wavenumber is from DFT's curvature along a direction that the optimiser's model gave, so its size is a lower limit. Stiff vibrations are the harmonic ones above 1300 cm⁻¹, of the atoms around the reacting bonds alone. A slab's gap and edges are those of the whole thin slab at its k-points, surface states and underside included, so they aren't the material's own. Where a molecule has no bound empty level, its LUMO is a state of its box. The dipole is the whole cell's, and is positive where its positive end is on top.", "in_order": [{"state": "the surface before the step", "is": "a minimum", "lengths_Å": {"Mo159–F161": 1.9}, "bonded_neighbours_Å": {"Mo159": "N134 1.77, F163 1.88, F164 1.90, F161 1.90, F162 1.90, F160 1.91", "F161": "Mo159 1.90"}, "bader_charges_e": {"Mo159": 2.99, "F161": -0.66}, "gap_eV": {"r²SCAN+rVV10": 1.73, "HSE06-D3(BJ)": 2.74}, "band_edges_from_the_vacuum_eV": {"r²SCAN+rVV10": {"highest_filled": -6.31, "lowest_empty": -4.58}, "HSE06-D3(BJ)": {"highest_filled": -6.96, "lowest_empty": -4.23}}, "dipole_e_Å": -0.95}, {"state": "the arriving gas", "is": "a molecule of NH₃", "lengths_Å": {"N165–H166": 1.01}, "stiff_vibrations_per_cm": [1669, 1671, 3476, 3592, 3593], "bonded_neighbours_Å": {"N165": "H167 1.01, H166 1.01, H168 1.01", "H166": "N165 1.01"}, "bader_charges_e": {"N165": -1.05, "H166": 0.35}, "homo_lumo_gap_eV": {"r²SCAN+rVV10": 6.23, "HSE06-D3(BJ)": 6.76}}, {"state": "the adsorbed complex", "is": "a minimum off the path, the lowest that was found with the gas whole, which may lie at another site", "energy_eV": -0.54, "lengths_Å": {"N165–H166": 1.02, "H166–F160": 2.02, "N165–H155": 2.17}, "stiff_vibrations_per_cm": [1667, 1691, 3405, 3518, 3562], "bonded_neighbours_Å": {"H155": "N152 1.02", "F160": "Mo159 1.95", "N165": "H167 1.02, H168 1.02, H166 1.02", "H166": "N165 1.02"}, "bader_charges_e": {"H155": 0.44, "F160": -0.69, "N165": -1.11, "H166": 0.43, "sum over the atoms from the gas": 0.03}, "gap_eV": {"r²SCAN+rVV10": 1.4, "HSE06-D3(BJ)": 2.41}, "dipole_e_Å": -0.58}, {"state": "the path's start", "is": "a minimum", "energy_eV": -0.42, "lengths_Å": {"Mo159–N165": 2.25, "N165–H166": 1.01, "Mo159–F161": 2.04, "H166–F161": 2.09}}, {"state": "saddle 1", "is": "a saddle", "energy_eV": 0.16, "lengths_Å": {"Mo159–N165": 2.15, "N165–H166": 1.07, "Mo159–F161": 3.2, "H166–F161": 1.49}, "angles_deg": {"H166–N165–Mo159": 97, "F161–Mo159–N165": 52}, "imaginary_wavenumber_per_cm": 60, "stiff_vibrations_per_cm": [1587, 1638, 2525, 3455, 3580], "bonded_neighbours_Å": {"Mo159": "N134 1.75, N165 2.15, F163 1.88, F162 1.89, F164 1.90, F160 1.91", "F161": "none", "N165": "H167 1.01, H168 1.02, H166 1.07, Mo159 2.15", "H166": "N165 1.07"}, "bader_charges_e": {"Mo159": 2.87, "F161": -0.81, "N165": -1.18, "H166": 0.55}, "gap_eV": {"r²SCAN+rVV10": 1.5, "HSE06-D3(BJ)": 2.5}, "dipole_e_Å": -0.62}, {"state": "intermediate 1", "is": "a minimum", "energy_eV": 0.01, "lengths_Å": {"Mo159–N165": 2.16, "N165–H166": 1.08, "Mo159–F161": 3.88, "H166–F161": 1.48}}, {"state": "saddle 2", "is": "a saddle", "energy_eV": 0.06, "lengths_Å": {"Mo159–N165": 2.09, "N165–H166": 1.25, "Mo159–F161": 3.59, "H166–F161": 1.17}, "angles_deg": {"H166–N165–Mo159": 105, "F161–Mo159–N165": 40}, "imaginary_wavenumber_per_cm": 206, "stiff_vibrations_per_cm": [1386, 1535, 1573, 3457, 3569], "bonded_neighbours_Å": {"Mo159": "N134 1.76, N165 2.09, F163 1.87, F162 1.90, F164 1.90, F160 1.92", "F161": "H166 1.17", "N165": "H167 1.01, H168 1.02, H166 1.25, Mo159 2.09", "H166": "F161 1.17, N165 1.25"}, "bader_charges_e": {"Mo159": 2.89, "F161": -0.78, "N165": -1.21, "H166": 0.61}, "gap_eV": {"r²SCAN+rVV10": 1.43, "HSE06-D3(BJ)": 2.41}, "dipole_e_Å": -0.74}, {"state": "the path's end", "is": "a minimum", "energy_eV": 0.01, "lengths_Å": {"Mo159–N165": 2.01, "N165–H166": 1.58, "Mo159–F161": 3.56, "H166–F161": 0.99}, "stiff_vibrations_per_cm": [1534, 2660, 3462, 3583], "bonded_neighbours_Å": {"Mo159": "N134 1.76, N165 2.01, F163 1.90, F162 1.90, F160 1.92, F164 1.93", "F161": "H166 0.99", "N165": "H167 1.01, H168 1.02, Mo159 2.01", "H166": "F161 0.99"}, "bader_charges_e": {"Mo159": 2.88, "F161": -0.77, "N165": -1.2, "H166": 0.69}, "gap_eV": {"r²SCAN+rVV10": 1.92, "HSE06-D3(BJ)": 2.88}, "dipole_e_Å": -0.79}, {"state": "the surface after the step", "is": "a minimum", "lengths_Å": {"Mo159–N165": 1.95}, "stiff_vibrations_per_cm": [1525, 3492, 3613], "bonded_neighbours_Å": {"Mo159": "N134 1.77, N165 1.95, F162 1.91, F160 1.92, F163 1.92, F164 1.97", "N165": "H167 1.01, H168 1.01, Mo159 1.95"}, "bader_charges_e": {"Mo159": 2.87, "N165": -1.14}, "gap_eV": {"r²SCAN+rVV10": 2.6, "HSE06-D3(BJ)": 3.55}, "band_edges_from_the_vacuum_eV": {"r²SCAN+rVV10": {"highest_filled": -6.14, "lowest_empty": -3.55}, "HSE06-D3(BJ)": {"highest_filled": -6.79, "lowest_empty": -3.24}}, "dipole_e_Å": -0.82}, {"state": "the leaving gas", "is": "a molecule of HF", "lengths_Å": {"H166–F161": 0.92}, "stiff_vibrations_per_cm": [4092], "bonded_neighbours_Å": {"F161": "H166 0.92", "H166": "F161 0.92"}, "bader_charges_e": {"F161": -0.72, "H166": 0.72}, "homo_lumo_gap_eV": {"r²SCAN+rVV10": 9.74, "HSE06-D3(BJ)": 10.74}}]}, "structures": {"about": "Positions in Å of the reacting groups and the atoms that hold them, with the vacuum along +z. The slab is periodic in its plane, so two bonded atoms may be printed a cell apart. The minima and saddles are r²SCAN+rVV10's.", "the path's start": "N134 2.03 8.91 14.35; Mo159 1.75 8.60 16.06; F160 1.30 8.84 17.91; F161 0.29 10.01 15.86; F162 3.60 8.48 16.58; F163 0.07 7.66 15.89; F164 2.20 6.71 16.00; N165 2.56 10.64 16.53; H166 1.80 11.31 16.51; H167 2.90 10.54 17.48; H168 3.32 10.95 15.93", "saddle 1": "N134 2.00 8.91 14.39; Mo159 2.04 8.45 16.08; F160 1.59 8.63 17.93; F161 -0.33 10.54 15.58; F162 3.89 8.67 16.40; F163 0.32 7.69 16.01; F164 2.60 6.64 16.00; N165 2.04 10.57 16.43; H166 1.02 10.76 16.17; H167 2.23 10.76 17.41; H168 2.67 11.11 15.84", "saddle 2": "N134 1.96 8.92 14.39; Mo159 2.20 8.57 16.10; F160 2.31 8.67 18.02; F161 -0.71 10.63 15.73; F162 4.02 9.08 16.08; F163 0.47 7.88 16.37; F164 2.81 6.76 16.04; N165 1.58 10.53 16.46; H166 0.36 10.55 16.18; H167 1.75 10.80 17.42; H168 1.91 11.25 15.82", "the path's end": "N134 1.96 8.91 14.39; Mo159 2.13 8.49 16.09; F160 2.18 8.48 18.01; F161 -0.71 10.63 16.02; F162 4.03 8.67 16.10; F163 0.34 7.88 16.26; F164 2.54 6.60 15.96; N165 1.79 10.42 16.50; H166 0.22 10.47 16.32; H167 1.97 10.72 17.45; H168 1.93 11.18 15.83"}, "notes_on_the_results": {"doubts": ["At saddle 1 none of the step's own bonds is clearly forming or breaking: each is either well beyond a bond's length or little changed by the unstable mode, in which F160 moves most. So it's either a very loose saddle or that of another motion on the way, such as a group's turning. Values that rest on it are this path's, and a better path may lie lower."]}, "run_times": ["search for the lowest product with the learned potential PET-MAD and D3(BJ), 2 runs (166 to 168 atoms): 461 to 1,083 s each on 16 vCPUs (AMD EPYC, Intel Xeon).", "first guesses at the step's saddles with the learned potential PET-MAD and D3(BJ), 3 runs (166 to 168 atoms): 509 to 669 s each on 16 vCPUs (AMD EPYC, Intel Xeon).", "relaxations with a learned potential, and not DFT, 4 runs (164 to 168 atoms): 39 to 63 s each on one shared H100.", "checks of the proposed structures with the learned potential PET-MAD and D3(BJ), 4 runs (166 to 168 atoms): 41 to 704 s each on 8 vCPUs (AMD EPYC, Intel Xeon).", "r²SCAN+rVV10 relaxation in our DFT code, with the learned potential PET-MAD choosing the steps, 22 runs (159 to 168 atoms): 34 to 186 s each on 16 vCPUs (AMD EPYC, Intel Xeon).", "r²SCAN+rVV10 single point in our DFT code, with a search for lower electronic states, 32 runs (159 to 168 atoms): 52 to 362 s each on 16 vCPUs (AMD EPYC, Intel Xeon).", "r²SCAN+rVV10 relaxation of a molecule in our DFT code, with the learned potential PET-MAD choosing the steps, 4 runs (2 to 7 atoms): 14 to 32 s each on 8 vCPUs (AMD EPYC, Intel Xeon).", "r²SCAN+rVV10 single point of a molecule in our DFT code, with a search for lower electronic states, 4 runs (2 to 7 atoms): 12 to 27 s each on 8 vCPUs (AMD EPYC).", "search for the step's paths with the learned potential PET-MAD and D3(BJ), 2 runs (168 atoms): 13,900 to 20,053 s each on 16 vCPUs (AMD EPYC).", "searches for saddles and their ends with a learned potential, and not DFT, 6 runs (168 atoms): 32 to 555 s each on one shared H100.", "turning groups about their bonds, with no energies, 2 runs: 3 to 4 s each on 4 vCPUs (AMD EPYC, Intel Xeon).", "r²SCAN+rVV10 search for saddles and their ends in our DFT code, with the learned potential PET-MAD choosing the steps, 2 runs (168 atoms): 2,256 to 2,680 s each on 16 vCPUs (AMD EPYC).", "rev-vdW-DF2 single point in our DFT code, with a search for lower electronic states, 2 runs (164 to 166 atoms): 74 to 99 s each on 16 vCPUs (AMD EPYC).", "RPBE single point in our DFT code, with a search for lower electronic states, 2 runs (164 to 166 atoms): 37 to 62 s each on 16 vCPUs (AMD EPYC, Intel Xeon).", "HSE06-D3(BJ) single point in our DFT code, with a search for lower electronic states, 2 runs (164 to 166 atoms): 15 to 21 s each on one H200.", "ωB97M-V single point in our DFT code, with a search for lower electronic states, 2 runs (164 to 166 atoms): 34 to 39 s each on one H100.", "rev-vdW-DF2 single point of a molecule in our DFT code, with a search for lower electronic states, 3 runs (2 to 4 atoms): 17 to 20 s each on 8 vCPUs (AMD EPYC).", "RPBE single point of a molecule in our DFT code, with a search for lower electronic states, 3 runs (2 to 4 atoms): 7 to 12 s each on 8 vCPUs (AMD EPYC, Intel Xeon).", "HSE06-D3(BJ) single point of a molecule in our DFT code, with a search for lower electronic states, 3 runs (2 to 4 atoms): 16 to 28 s each on 8 vCPUs (AMD EPYC, Intel Xeon).", "ωB97M-V single point of a molecule in our DFT code, with a search for lower electronic states, 3 runs (2 to 4 atoms): 50 to 55 s each on 8 vCPUs (AMD EPYC, Intel Xeon).", "rev-vdW-DF2 single points on 5 structures in our DFT code, with a search for lower electronic states, 2 runs (168 atoms): 488 to 822 s each on 16 vCPUs (AMD EPYC, Intel Xeon).", "RPBE single points on 5 structures in our DFT code, with a search for lower electronic states, 2 runs (168 atoms): 268 to 304 s each on 16 vCPUs (AMD EPYC).", "HSE06-D3(BJ) single points on 5 structures in our DFT code, with a search for lower electronic states, 2 runs (168 atoms): 88 to 100 s each on one H200.", "ωB97M-V single points on 5 structures in our DFT code, with a search for lower electronic states, 2 runs (168 atoms): 186 to 201 s each on one H200.", "r²SCAN+rVV10 force constants by finite differences in our DFT code, 11 runs (164 to 168 atoms): 504 to 1,858 s each on 16 vCPUs (AMD EPYC, Intel Xeon).", "r²SCAN+rVV10 force constants by finite differences in our DFT code, 3 runs (2 to 4 atoms): 43 to 80 s each on 8 vCPUs (AMD EPYC, Intel Xeon)."]}